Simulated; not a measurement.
{"formula": "Ag(NH3)I", "space_group": "P2_1/m", "property": "Bader charges", "method": {"name": "r²SCAN+rVV10, with Bader's analysis of the density", "program": "our DFT code", "known_error": "In our tests on over 100 crystals, our DFT code's and VASP's mean charges of an element differed by 0.01 e in the median, and by about 0.3 e at most, in perchlorates, where our DFT code's match a calculation with all the electrons."}, "notes": ["A Bader charge is not an oxidation state: in a salt it's usually smaller, and in an alloy it also counts how the atoms share the space.", "Our own script averages the atoms' charges, and gives any maximum of the density on a bond between two like atoms of a non-metal or metalloid to those atoms.", "The values leave out spin–orbit coupling.", "The remaining notes are on the crystal's structure and ground state.", "r²SCAN+rVV10 puts Cu's and Ag's filled d levels too high, so such a compound's gap is typically 0.6 to 1.1 eV too narrow, and can close."], "structure": {"cell": {"a": 4.457, "b": 5.964, "c": 6.996, "beta": 96.27}, "sites": [["Ag", "2e", 0.1332, 0.25, 0.0219], ["N", "2e", 0.9677, 0.25, 0.3106], ["H", "2e", 0.1406, 0.25, 0.4185], ["H", "4f", 0.1627, 0.6128, 0.6722], ["I", "2e", 0.5515, 0.25, 0.7656]], "relaxed_in": "r²SCAN+rVV10", "starting_structure": "a calculated one, made by putting other elements into a structure from the Materials Project or the Crystallography Open Database and relaxing it with the learned potential PET-OMat"}, "values": {"mean_charges_e": {"Ag": 0.4, "N": -1.14, "H": 0.41, "I": -0.48}, "mean_basin_volumes_Å3": {"Ag": 21.9, "N": 15.7, "H": 4.0, "I": 42.9}}, "ground_state": {"method": "r²SCAN+rVV10", "program": "our DFT code", "energy_above_hull_meV_per_atom": 41, "magnetic_order": "none"}, "run_times": {"this_property": ["Our DFT code, r²SCAN+rVV10 single point with Bader charges (12 atoms, 224 k-points): 10 s on 16 vCPUs (Intel Xeon)."]}}